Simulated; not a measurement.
{"formula": "Mo3Pd2N", "space_group": "P4_132", "property": "pair of antisites", "of": {"defect": "Mo and Pd on each other's sites", "charge": 0}, "method": {"name": "r²SCAN supercell, relaxed in a fixed cell", "program": "dft", "known_error": "It wasn't checked against measurement; in our tests larger cells changed it by up to 0.52 eV, and may change it by more where the two atoms aren't neighbours or leave their sites."}, "notes": ["Two nearby atoms of unlike elements, from among Mo and Pd, were exchanged in a supercell of 48 atoms that repeats every 9.6 Å, and all atoms were relaxed in the fixed cell."], "structure": {"cell": {"a": 6.823}, "sites": [["Mo", "12d", 0.125, 0.2019, 0.4519], ["Pd", "8c", 0.0601, 0.0601, 0.0601], ["N", "4a", 0.375, 0.375, 0.375]], "relaxed_in": "r²SCAN", "starting_structure": "a measured one from the Crystallography Open Database"}, "values": {"energy_to_exchange_two_nearby_atoms_eV": 2.09}, "ground_state": {"method": "r²SCAN", "program": "dft", "energy_above_hull_meV_per_atom": 0, "magnetic_order": "none"}, "notes_on_the_results": {"notes": ["The cheapest pair is Mo–Pd (2.89 Å), whose exchange takes 2.09 eV.", "The mean distance to the atoms that were nearest to each site goes from 2.14 to 2.34 Å with Pd on Mo's site (2 N) and from 2.73 to 2.69 Å with Mo on Pd's site (6 Mo and 3 Pd, which end at 2.52 to 2.79 Å).", "A learned potential (PET-OMat) gave DFT its first guesses, and found no other low minimum by pushing the atoms around this pair, leaving aside any in which it goes back. Also relaxed: Mo–Pd (2.75 Å), 0.16 eV higher; Mo–Pd (2.88 Å), 0.25 eV higher. That comparison is only on the relaxation's coarser k-points."]}, "run_times": {"this_property": ["The learned potential PET-OMat, relaxations of a supercell with an antisite pair (48 atoms, 3 defect positions): 30 s on 16 vCPUs (AMD EPYC).", "r²SCAN relaxation in a fixed cell, 4 runs (48 atoms, 3×3×3 k-mesh): from 63 s to 98 s (both of those: 6 steps) on 16 vCPUs (Intel Xeon), summing to 5.3 min.", "r²SCAN single point, 8 runs: from 16 s (24 atoms, 432 k-points) to 3.8 min (48 atoms, 6×6×6 k-mesh) on 16 vCPUs, summing to 17 min.", "r²SCAN single point (24 atoms, 54 k-points): 32 s on 4 vCPUs (Intel Xeon).", "Together these used 6.2 vCPU-hours.", "Its runs, timed or not, include those on the perfect crystal."]}}